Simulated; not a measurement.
{"formula": "BaAuPuS3", "space_group": "Cmcm", "property": "electric field gradients and quadrupole couplings", "method": {"name": "r²SCAN", "program": "dft", "known_error": "These runs use the DFT code's usual PAW data, as the ground state did."}, "notes": ["The gradients are for atoms at rest. Vzz is the tensor's principal value of largest size. A coupling is the size of eQVzz/h, for the isotope's tabulated quadrupole moment Q (Stone, IAEA, INDC(NDS)-0833, 2021). A site's number counts its element's sites in the structure's order.", "Spin–orbit coupling is left out, which can move the gradients at and beside Au and Pu. In our tests it moved some heavy elements' by next to nothing, and Bi's in Bi₂Se₃ by over half.", "The gradients are those of the magnetic state, whose order, uneven filling of the orbitals or slight distortion can give a site a gradient or an asymmetry that the structure's symmetry forbids. Where it makes a site's atoms differ, the largest is given. An NQR line leaves out the hyperfine field of that order, which would split it.", "The remaining notes are on the crystal's structure and ground state.", "A partly filled 5f shell has several states in r²SCAN, and a calculation can end in one that is up to 0.1 eV per atom above the lowest, with another gap and another ranking of the magnetic orders.", "r²SCAN puts the filled 5f levels of plutonium too high and the empty ones too low, so the real gap may be much wider than r²SCAN's.", "r²SCAN can choose the wrong magnetic order, or give one to a crystal that really has none."], "caution": "The crystal's structure or ground state is in some doubt; see the notes after the results.", "structure": {"cell": {"a": 4.158, "b": 13.761, "c": 10.475}, "sites": [["Ba", "4c", 0, 0.2537, 0.25], ["Au", "4c", 0, 0.539, 0.25], ["Pu", "4a", 0, 0, 0], ["S", "4c", 0, 0.9233, 0.25], ["S", "8f", 0, 0.3638, 0.5527]], "relaxed_in": "r²SCAN", "starting_structure": "a calculated one from the Alexandria database"}, "values": {"sites": {"Ba": {"Vzz_1e21_V_per_m2": -2.04, "asymmetry": 0.67, "isotope": "137Ba", "quadrupole_coupling_size_MHz": 11.6, "highest_NQR_line_MHz": 6.23}, "Au": {"Vzz_1e21_V_per_m2": -15.6, "asymmetry": 0.68, "Vzz_axis": "along c", "isotope": "197Au", "quadrupole_coupling_size_MHz": 206, "highest_NQR_line_MHz": 111}, "Pu": {"Vzz_1e21_V_per_m2": null}, "S1": {"Vzz_1e21_V_per_m2": -6.69, "asymmetry": 0.77, "isotope": "33S", "quadrupole_coupling_size_MHz": 11.2, "highest_NQR_line_MHz": 6.15}, "S2": {"Vzz_1e21_V_per_m2": 9.3, "asymmetry": 0.05, "isotope": "33S", "quadrupole_coupling_size_MHz": 15.6, "highest_NQR_line_MHz": 7.81}}}, "ground_state": {"method": "r²SCAN", "program": "dft", "energy_above_hull_meV_per_atom": 40, "magnetic_order": "ferromagnetic", "kind_of_order_is_decided_in_this_method": false}, "notes_on_the_results": {"notes": ["In 10²¹ V/m², Vzz comes out as +11.4 (asymmetry 0.34) at Pu. That isn't given as a value, since the f shell may be partly filled, and this calculation can't be relied on for which of its orbitals are filled.", "By Löwdin's projections in the DFT code, Au's d orbitals hold 9.66 electrons, and dxy + dx²−y² − (dxz + dyz)/2 − dz² is +0.04, with z along the axis of Vzz. These counts move charge from anions to cations, so they compare only between sites with like neighbours, and to about 0.03 electron. A positive imbalance makes Vzz more positive, but uneven p orbitals, which aren't counted, often outweigh it.", "The gradient at Au is less sure than the known error says. Those of linear gold(I) were 11 to 38% too small, and those of square-planar gold(III) up to 1.9 mm/s off, most of all where the measured one is near zero.", "The remaining notes are on the crystal's structure and ground state.", "The ground state's moments on plutonium are the spins alone, without the orbital moments that spin–orbit coupling brings. The real moments on plutonium, and their order, may be quite different, or they may vanish.", "The magnetic order is undecided, since the lowest states are too close to rank with confidence.", "The magnetic order is in doubt, since the runs that ranked the orders may have filled the orbitals differently.", "We don't give the band gap with spin–orbit coupling, which is in doubt."]}, "run_times": {"this_property": ["r²SCAN single point with electric field gradients (12 atoms, 144 k-points, spin-polarised): 3.9 min on 4 vCPUs (Intel Xeon).", "r²SCAN single point (12 atoms, 144 k-points, spin-polarised): 75 s on 16 vCPUs (Intel Xeon).", "Together these used 36 vCPU-minutes."]}}